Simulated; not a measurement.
{"formula": "Ru2Si", "space_group": "I4/mmm", "property": "band gap", "method": {"name": "HSE06, without phonons or spin–orbit coupling", "program": "dft", "known_error": "In our tests HSE06 closed several narrow gaps, of up to 0.3 eV, and an optical one of 0.75 eV. A zero can also be false where the real crystal has a lower symmetry."}, "caution": "The crystal's structure or ground state is in some doubt; see the notes after the results.", "structure": {"cell": {"a": 2.866, "c": 9.383}, "sites": [["Ru", "4e", 0, 0, 0.3507], ["Si", "2a", 0, 0, 0]], "relaxed_in": "r²SCAN", "starting_structure": "a calculated one from the Alexandria database"}, "values": {"band_gap_eV": 0.0}, "ground_state": {"method": "r²SCAN", "program": "dft", "energy_above_hull_meV_per_atom": 69, "band_gap_eV": 0.0, "magnetic_order": "none"}, "notes_on_the_results": {"notes": ["The remaining notes are on the crystal's structure and ground state.", "Another structure of this formula, one from the Materials Project in space group Pnma, lies 29 meV per atom below the crystal."]}, "run_times": {"this_property": ["HSE06 single point with band energies (3 atoms, 512 k-points, bands at 5 k-points): 7 s on 16 vCPUs (AMD EPYC)."]}}